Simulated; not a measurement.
{"formula": "CaGe4O9", "space_group": "C2", "property": "elastic stiffness", "method": {"name": "r²SCAN, from the stresses under strains of about 1% with the atoms relaxed, at 0 K", "program": "dft", "known_error": "In our tests of r²SCAN on semiconductors and insulators without moments, the bulk modulus was typically 6% from the measured one (167 crystals), and the shear modulus 4%, mostly too high (57)."}, "notes": ["The constants are the independent ones, in Voigt's notation, with x along a and y in the plane of a and b.", "The first three moduli are a polycrystal's, as Hill's means of Reuss's and Voigt's bounds, and they give the sound speeds and the Debye temperature. The hydrostatic bulk modulus is a single crystal's, in the limit of zero pressure. The minimum conductivity is Cahill's estimate of what vibrations alone would carry in the same solid fully disordered, at high temperature, and isn't the crystal's.", "An elastically stable crystal can still have unstable vibrations.", "The remaining notes are on the crystal's structure and ground state.", "The gap in r²SCAN is typically 20 to 30% too narrow, by our tests."], "values": {"bulk_modulus_GPa": 127, "shear_modulus_GPa": 55.2, "young_modulus_GPa": 145, "poisson_ratio": 0.31, "elastically_stable": true, "elastic_constants_GPa": {"C11": 188, "C12": 80.0, "C13": 99.6, "C22": 184, "C23": 94.0, "C33": 255, "C44": 61.8, "C55": 72.9, "C66": 39.1, "C15": -10.5, "C25": -14.2, "C35": -22.8, "C46": -16.0}, "density_g_per_cm3": 4.65, "hydrostatic_bulk_modulus_GPa": 123, "bulk_modulus_bounds_GPa": [123, 130], "shear_modulus_bounds_GPa": [52.2, 58.3], "universal_anisotropy_index": 0.65, "bulk_over_shear_modulus": 2.3, "young_moduli_along_x_y_z_GPa": [136, 137, 182], "linear_compressibilities_along_x_y_z_per_TPa": [3.13, 3.38, 1.6], "longitudinal_sound_speed_km_per_s": 6.57, "transverse_sound_speed_km_per_s": 3.45, "mean_sound_speed_km_per_s": 3.86, "debye_temperature_K": 500, "minimum_lattice_thermal_conductivity_W_per_m_K": 1.4}, "measured": ["Measured on CaGe4O9 (hexagonal): density 4.61 g/cm³."], "structure": {"cell": {"a": 7.208, "b": 11.119, "c": 4.715, "beta": 116.13}, "sites": [["Ca", "2a", 0, 0, 0], ["Ge", "2a", 0, 0.6865, 0], ["Ge", "2b", 0, 0.5105, 0.5], ["Ge", "4c", 0.2249, 0.286, 0.3173], ["O", "2a", 0, 0.2295, 0], ["O", "4c", 0.1051, 0.8168, 0.8467], ["O", "4c", 0.1441, 0.5718, 0.8755], ["O", "4c", 0.2017, 0.4211, 0.4918], ["O", "4c", 0.2218, 0.6731, 0.4023]], "relaxed_in": "r²SCAN", "starting_structure": "a calculated one from the Open Quantum Materials Database"}, "ground_state": {"method": "r²SCAN", "program": "dft", "energy_above_hull_meV_per_atom": 27, "magnetic_order": "none"}, "run_times": {"this_property": ["r²SCAN relaxation in a fixed cell for the elastic constants, 9 runs (14 atoms, 105 k-points): from 8 s (2 steps) to 23 s (5 steps) on 16 vCPUs (AMD EPYC), summing to 2.6 min."]}}